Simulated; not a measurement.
{"formula": "RbF", "space_group": "Fm-3m", "property": "the gap's shift by zero-point motion and by warming, and its slope", "method": {"name": "the gap with temperature, starting from the crystal as relaxed in r²SCAN", "program": "VASP 6.6.1; our DFT code; the learned potential PET-OMAD; the learned potential PET-MAD", "settings": {"functional": "r2SCAN"}, "run_in": "r²SCAN", "by_quantity": ["band gap: r²SCAN's gap plus its shift to 300 K, by r²SCAN's harmonic phonons, and in part a learned potential's expansion of a structure that it relaxed and DFT didn't", "slope of the gap with temperature, zero-point shift of the gap: r²SCAN's harmonic phonons, and in part a learned potential's expansion of a structure that it relaxed and DFT didn't"], "in_general": "Second-order perturbation theory (Allen, Heine and Cardona, non-adiabatic) shifts the ground state's band edges by PBEsol's or r²SCAN's harmonic phonons, corrected for long polar waves. Thermal expansion comes from a learned potential, which relaxes the crystal itself, and its effect from the ground state's method. Anharmonicity, spin–orbit coupling and excitons are omitted. PBE's zero-point shifts mostly lie within 25% of measured ones (Miglio and others, 2020), and slopes are usually too gentle. A run that names no functional takes r²SCAN where the tool allows that for the crystal, and otherwise PBEsol. In our tests on 15 crystals, r²SCAN's zero-point shifts were 40% over measured ones at the median. PBEsol's shifts are ABINIT's or Quantum ESPRESSO 7.5's, with our own pseudopotentials. r²SCAN's are VASP's, from displaced supercells. Our scripts join the sums and work out α, the expansion, supercells' force constants and, outside ABINIT, the longest waves."}, "caution": "Some of these results are doubtful; see the notes after them.", "values": {"zero-point_shift_of_the_gap_with_r²SCAN's_phonons_in_meV": -601, "shift_of_the_gap_at_300_K_from_the_static_crystal's_with_r²SCAN's_phonons_in_meV": -1012, "change_of_the_gap_with_temperature_near_300_K_with_r²SCAN's_phonons_in_meV/K": -2.074, "change_of_the_gap_with_temperature_near_300_K_at_a_fixed_lattice_with_r²SCAN's_phonons_in_meV/K": -1.643, "zero-point_shift_of_the_gap_at_a_fixed_lattice_with_r²SCAN's_phonons_in_meV": -558, "shift_of_the_gap_at_300_K_at_a_fixed_lattice_with_r²SCAN's_phonons_in_meV": -869, "band_gap_at_300_K_with_r²SCAN's_phonons_in_eV": 5.36, "Fröhlich_coupling_α_of_the_more_strongly_coupled_carrier_with_r²SCAN's_phonons": 14.3}, "structure": {"cell": {"a": 5.636}, "sites": [["Rb", "4a", 0, 0, 0], ["F", "4b", 0.5, 0.5, 0.5]], "relaxed_in": "r²SCAN", "starting_structure": "a measured one from the Crystallography Open Database"}, "notes_on_the_results": {"notes": ["The gap with temperature, by the non-adiabatic theory of Allen, Heine and Cardona in VASP, with r²SCAN's electrons and harmonic phonons in the ground state's own cell. Between the ground state's band edges this calculation has a gap of 6.38 eV.", "At a fixed lattice, zero-point motion moves the valence edge (at X) by +387 meV and the conduction edge (at Γ) by −171, and so the gap by −558. At 300 K these are +583, −287 and −869 meV.", "For comparison, the long-range field of polar phonons alone would bind a hole by 484 meV (α = 14, with ⟨√m⟩² = 4.7 electron masses), and an electron by 154 meV (α = 4.6, with ⟨√m⟩² = 0.48 electron masses). That is Fröhlich's αħω, with ε∞ = 2.0, ε₀ = 6.1 and a mean polar phonon of 34 meV. The Born charges and ε∞ are by perturbation theory in our DFT code, with r²SCAN.", "The phonons' mean energy is 16 meV. The atoms' root mean square displacements along one axis at 0 and 300 K are, in pm: F 7.6 and 15.4; Rb 5.2 and 14.4.", "The thermal expansion is by the quasi-harmonic approximation to first order, in the learned potential PET-OMAD, on a structure that the potential relaxed and DFT didn't. Put on the ground state's own cell, it changes the volume by +1.11% at 0 K and +3.72% at 300 K. In r²SCAN that moves the gap by −43 and −143 meV, with a slope of −0.430 meV/K near 300 K. A second learned potential, PET-MAD, gives its own expansion, likewise of a structure that it relaxed, by which the gap in r²SCAN moves by −51 and −169 meV, with a slope of −0.507 meV/K. Such potentials' expansions are typically 10 to 20% off measurement.", "In all, the gap lies −601 meV from the static crystal's at 0 K, and −1012 meV at 300 K. Near 300 K it changes by −2.074 meV/K: −1.643 by vibrations and −0.430 by expansion. With r²SCAN's static gap of 6.37 eV, that leaves 5.36 eV at 300 K.", "The phonons were calculated in one supercell, of 54 atoms and with one wave vector for its electrons, and interpolated to a mesh of 28×28×28, with a correction for longer polar waves. Halving that mesh moves the shifts at 0 and 300 K by 21 and 15 meV, and the slope by 0.21 meV/K, so they are rough. A hole couples so strongly that it may well trap itself, which this theory leaves out. The sum's broadening, of 20 meV, makes the polar phonons' part of the slope a tenth or two too steep."], "on_the_method": {"caveats": ["The phonons were calculated in one supercell, of 54 atoms and with one wave vector for its electrons, and interpolated to a mesh of 28×28×28, with a correction for longer polar waves. Halving that mesh moves the shifts at 0 and 300 K by 21 and 15 meV, and the slope by 0.21 meV/K, so they are rough.", "A hole couples so strongly that it may well trap itself, which this theory leaves out.", "A second learned potential, PET-MAD, gives its own expansion, likewise of a structure that it relaxed, by which the gap in r²SCAN moves by −51 and −169 meV, with a slope of −0.507 meV/K. Such potentials' expansions are typically 10 to 20% off measurement."]}}, "run_times": {"this_calculation": ["Our DFT code, r²SCAN single point, 8 runs (2 atoms): from 1 s (6×6×6 k-mesh) to 1 s (1,024 k-points) on 4 vCPUs (Intel Xeon), summing to 8 s.", "Our DFT code, r²SCAN DFPT permittivity and Born charges with their ground state (2 atoms, 6×6×6 k-mesh): 4 s on 4 vCPUs (Intel Xeon 6975P-C).", "The learned potential PET-OMAD, relaxation, and quasi-harmonic phonons in supercells (2-atom unit cell): 24 s on 4 vCPUs (AMD EPYC).", "Our DFT code, r²SCAN single point with band energies, 9 runs (2 atoms, 6×6×6 k-mesh): from 1 s (bands at 32 k-points) to 1 s (bands at 2 k-points) on 4 vCPUs, summing to 9 s.", "The learned potential PET-MAD, relaxation, and quasi-harmonic phonons in supercells (2-atom unit cell): 29 s on 4 vCPUs (AMD EPYC)."]}}